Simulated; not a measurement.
{"formula": "Ag3CuF6", "space_group": "R-3", "property": "effective masses", "method": {"name": "r²SCAN without spin–orbit coupling or phonons, as the bare bands' conductivity masses, averaged over each edge's carriers at 300 K", "program": "The DFT code and BoltzTraP2 26.3.1"}, "notes": ["A carrier's mass is the harmonic mean over directions.", "The distance to the next band is the least at one k-point, among the states within 0.1 eV of the edge.", "The moments are held in their order, which a real crystal may have lost at 300 K. Another order, even of nearly the same energy, can halve or double a heavy mass.", "The remaining notes are on the crystal's structure and ground state.", "r²SCAN can choose the wrong magnetic order, or give one to a crystal that really has none."], "caution": "Some of these results are doubtful; see the notes after them.", "structure": {"cell": {"a": 9.655, "c": 10.754}, "sites": [["Ag", "18f", 0.0393, 0.2802, 0.2024], ["Cu", "3a", 0, 0, 0], ["Cu", "3b", 0, 0, 0.5], ["F", "18f", 0.0162, 0.1736, 0.4007], ["F", "18f", 0.0226, 0.1729, 0.8962]], "relaxed_in": "r²SCAN", "starting_structure": "a calculated one from the Alexandria database"}, "values": {"electron_mass_mₑ": 19, "electron_masses_by_direction_mₑ": {"in the ab plane": 15, "along c": 36}, "electron_density_of_states_mass_mₑ": 15, "effective_density_of_conduction_states_at_300_K_per_cm3": 1.5e+21, "distance_to_the_next_conduction_band_of_its_spin_eV": 0.0, "hole_mass_mₑ": 44, "hole_masses_by_direction_mₑ": {"in the ab plane": 41, "along c": 50}, "hole_density_of_states_mass_mₑ": 23, "effective_density_of_valence_states_at_300_K_per_cm3": 2.7e+21, "distance_to_the_next_valence_band_of_its_spin_eV": 0.0}, "ground_state": {"method": "r²SCAN", "program": "dft", "energy_above_hull_meV_per_atom": 25, "magnetic_order": "antiferromagnetic"}, "notes_on_the_results": {"notes": ["HSE06 puts a band edge in another valley, so the masses may differ from these.", "The gap of these bands, 0.67 eV, is well under HSE06's, 1.69, but HSE06 can overstate the gaps of such compounds, so either may be the nearer.", "The magnetic cell is twice as large as the crystal's primitive cell. That folds the bands, so the next band can be the same one, brought from another wavevector.", "The remaining notes are on the crystal's structure and ground state.", "The crystal lies 25 meV per atom above another structure of this formula, one from OQMD in space group P2_1/c.", "Without a U, the gap in r²SCAN of a compound with moments on an open d shell can be several times too narrow."], "on_the_method": {"known_error": "We have no test on magnets or on bands as narrow as its electrons' and holes', whose masses depend strongly on the functional, and whose real carriers often hop as small polarons."}}, "run_times": {"this_property": ["r²SCAN single point with band energies, 7 runs (40 atoms, 4×4×4 k-mesh, spin-polarised): from 47 s (bands at 2 k-points) to 5.0 min (bands at 160 k-points) on 16 vCPUs (AMD EPYC), summing to 25 min.", "BoltzTraP2, band interpolation and Boltzmann transport (40 atoms, 46 bands, 117 irreducible k-points): 8 s on 4 vCPUs (AMD EPYC).", "Together these used 6.6 vCPU-hours."]}}